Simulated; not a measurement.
{"formula": "C17H14O6", "space_group": "P-1", "property": "relaxed structure and formation energy", "method": {"name": "r²SCAN+rVV10", "program": "dft", "known_error": "On molecular and organic crystals with hydrogen in our tests, none with a Hubbard U, it put 14 formation energies 0.1 eV per atom below their measured enthalpies, and made volumes 5% too small, on average. Its competing phases and elements may have used any of our builds. Put on one zero, their energies agreed within 0.13 meV per atom in nine of ten, but about one magnetic run in fifty ended in another state."}, "notes": ["The hull is built from a list of measured and predicted phases of these elements, in the same method. Most of those were relaxed by a learned potential and then loosely by DFT, which in a few left the potential's cell as it was.", "The formation energy leaves out zero-point energy, which matters with so much hydrogen.", "The cohesive energy is relative to free atoms, and not to free molecules.", "An organic compound can lie far above the hull and still keep, since its bonds change only over high barriers.", "The groups are judged by their atoms' distances, and leave out bonds to metals.", "A label such as C1 counts that element's sites, in the structure's order.", "The formation energy is relative to graphite, H₂ molecules and O₂ molecules.", "Our list of phases has no other structure of this formula, so none was compared.", "In a crystal of molecules, the gap in r²SCAN+rVV10 was typically 35 to 45% narrower than by G₀W₀ in our tests."], "values": {"formation_energy_eV_per_atom": -0.29, "energy_above_hull_meV_per_atom": 246, "cohesive_energy_eV_per_atom": 5.18, "band_gap_eV": 2.43, "gap_is_direct": true, "least_direct_gap_eV": 2.43, "density_g_per_cm3": 1.57, "volume_Å3_per_atom": 8.97, "magnetic_order": "none", "covalent_groups_of_non_metals_per_formula_unit": {"C17H14O6": 1}, "dimensions_of_bonding": 0, "is_polar": false, "nearest_neighbours_Å": {"H–O": 0.98, "C–H": 1.08, "C–O": 1.26, "C–C": 1.36}, "neighbours": {"C1, C3, C6, C7, C11, C13 and C16": "1 O at 1.26 to 1.38 Å and 2 C at 1.36 to 1.46 Å", "C2, C5, C8, C10, C14 and C17": "1 H at 1.08 Å and 2 C at 1.36 to 1.42 Å (C–C–C 118 to 121°)", "C4 and C9": "3 C at 1.40 to 1.46 Å", "C12 and C15": "3 H at 1.09 to 1.10 Å and 1 O at 1.42 to 1.45 Å", "H1, H3, H4, H5, H6, H7, H8, H9, H10, H11, H12 and H13": "1 C at 1.08 to 1.10 Å", "H2": "1 O at 0.98 Å, facing 1 O at 1.88 Å (O–H···O 149°)", "H14": "1 O at 1.02 Å, facing 1 O at 1.57 Å (O–H···O 154°)", "O1, O2 and O4": "2 C at 1.35 to 1.45 Å (114 to 121° apart)", "O3 and O5": "1 H at 0.98 to 1.02 Å and 1 C at 1.33 to 1.35 Å", "O6": "1 C at 1.26 Å"}, "lowest_mixture_of_other_formulas": [{"formula": "H2O", "space_group": "R-3", "share_of_atoms": 0.486, "formation_energy_eV_per_atom": -1.067, "structure_is_from": "the Materials Project"}, {"formula": "C", "share_of_atoms": 0.446}, {"formula": "CH4", "space_group": "I-43m", "share_of_atoms": 0.068, "formation_energy_eV_per_atom": -0.258, "structure_is_from": "the Materials Project"}], "energy_above_that_mixture_meV_per_atom": 246}, "structure": {"cell": {"a": 6.746, "b": 6.998, "c": 14.567, "alpha": 82.31, "beta": 88.89, "gamma": 77.04}, "sites": [["C", "2i", 0.0198, 0.2871, 0.2001], ["C", "2i", 0.0382, 0.7783, 0.1236], ["C", "2i", 0.0363, 0.7289, 0.9579], ["C", "2i", 0.0697, 0.2215, 0.9575], ["C", "2i", 0.0614, 0.1703, 0.7962], ["C", "2i", 0.0904, 0.3048, 0.3575], ["C", "2i", 0.1168, 0.6167, 0.6276], ["C", "2i", 0.1608, 0.2553, 0.2714], ["C", "2i", 0.1879, 0.6384, 0.7878], ["C", "2i", 0.2408, 0.6606, 0.95], ["C", "2i", 0.2566, 0.5875, 0.7], ["C", "2i", 0.2833, 0.7035, 0.4885], ["C", "2i", 0.2739, 0.1165, 0.7964], ["C", "2i", 0.2831, 0.1725, 0.9555], ["C", "2i", 0.2848, 0.0785, 0.637], ["C", "2i", 0.3283, 0.6128, 0.864], ["C", "2i", 0.3836, 0.1202, 0.8762], ["H", "2i", -0.0269, 0.1709, 0.7349], ["H", "2i", 0.1687, 0.3552, 0.4757], ["H", "2i", 0.2027, 0.7359, 0.125], ["H", "2i", 0.1826, 0.8505, 0.4738], ["H", "2i", 0.1777, -0.0186, 0.6401], ["H", "2i", 0.2045, 0.2319, 0.6172], ["H", "2i", 0.3206, 0.1966, 0.2606], ["H", "2i", 0.3305, 0.643, 0.4245], ["H", "2i", 0.3383, 0.6325, 0.0107], ["H", "2i", 0.3695, 0.18, 0.0162], ["H", "2i", 0.4169, 0.7115, 0.5276], ["H", "2i", 0.4028, 0.0351, 0.5871], ["H", "2i", 0.4517, 0.9173, 0.1263], ["H", "2i", 0.4801, 0.4866, 0.2505], ["O", "2i", 0.0919, 0.2429, 0.1157], ["O", "2i", 0.1754, 0.5689, 0.5407], ["O", "2i", 0.2254, 0.2736, 0.428], ["O", "2i", 0.3868, 0.0591, 0.7233], ["O", "2i", 0.454, 0.5147, 0.6871], ["O", "2i", 0.4828, 0.4509, 0.1463]], "relaxed_in": "r²SCAN+rVV10", "before_relaxation": {"source": "a measured one from the Crystallography Open Database", "space_group": "P-1", "cell": {"a": 6.912, "b": 7.258, "c": 14.649, "alpha": 82.74, "beta": 88.42, "gamma": 76.91}, "sites": [["C", "2i", 0.014, 0.289, 0.1999], ["C", "2i", 0.0309, 0.7793, 0.1227], ["C", "2i", 0.0387, 0.7264, 0.9579], ["C", "2i", 0.0691, 0.2217, 0.9579], ["C", "2i", 0.0702, 0.1686, 0.798], ["C", "2i", 0.0826, 0.3052, 0.3554], ["C", "2i", 0.1185, 0.618, 0.6287], ["C", "2i", 0.1511, 0.2575, 0.2702], ["C", "2i", 0.1883, 0.6369, 0.7875], ["C", "2i", 0.2359, 0.6569, 0.9497], ["C", "2i", 0.2539, 0.5884, 0.6998], ["C", "2i", 0.2732, 0.7014, 0.4878], ["C", "2i", 0.2756, 0.1157, 0.7993], ["C", "2i", 0.2764, 0.1727, 0.9563], ["C", "2i", 0.3004, 0.076, 0.6398], ["C", "2i", 0.3248, 0.6095, 0.8639], ["C", "2i", 0.3773, 0.1203, 0.8781], ["H", "2i", 0.0005, 0.1692, 0.7445], ["H", "2i", 0.1587, 0.3081, 0.4725], ["H", "2i", 0.1689, 0.7443, 0.1237], ["H", "2i", 0.1849, 0.825, 0.4789], ["H", "2i", 0.1984, 0.0049, 0.6437], ["H", "2i", 0.2428, 0.2082, 0.6209], ["H", "2i", 0.2849, 0.2059, 0.2605], ["H", "2i", 0.3096, 0.6582, 0.4291], ["H", "2i", 0.3163, 0.6392, 0.0014], ["H", "2i", 0.3473, 0.1756, 0.0089], ["H", "2i", 0.3904, 0.709, 0.5195], ["H", "2i", 0.3983, 0.0285, 0.5957], ["H", "2i", 0.4846, 0.9123, 0.1215], ["H", "2i", 0.4895, 0.4949, 0.2678], ["O", "2i", 0.0867, 0.244, 0.1154], ["O", "2i", 0.1755, 0.5693, 0.5416], ["O", "2i", 0.2164, 0.2747, 0.4256], ["O", "2i", 0.3908, 0.056, 0.7266], ["O", "2i", 0.4474, 0.5149, 0.6845], ["O", "2i", 0.4922, 0.4536, 0.1459]]}}, "measured": ["Measured at an unlisted temperature: a = 6.912 Å, b = 7.258 Å, c = 14.649 Å, α = 82.74°, β = 88.42° and γ = 76.91° (Acta Crystallographica E, 2008; COD 2217269). The relaxed volume is 6.5% smaller. In the measured cell, the relaxed fractional coordinates put every atom but H within 0.12 Å of its measured place, and every H within 0.38 Å. A measured place of H is often rough, above all where it was found with X-rays, which hardly see H and put it too near the atom that it is bonded to."], "notes_on_the_results": {"notes": ["DFT reaches this structure both by itself and after a learned potential has taken the relaxation's first steps. No distortion of lower symmetry was looked for, except any that an order of spins or orbitals brings, so the crystal may be unstable against one.", "Its volume ends 6% smaller than in the measured structure from which it began. The calculation leaves out thermal and zero-point expansion.", "The strongest bonds, judged by their lengths, form separate C₁₇H₁₄O₆ groups, and the shortest contact between those is H–O at 1.88 Å. Between atoms other than H it is O–O at 2.77 Å.", "No moments survive from a start with parallel spins.", "The band gap is direct, at the zone-boundary point k = (0.5, 0.5, 0). The valence bands are as high at the zone-boundary point k = (0.5, 0.5, 0.5), to within 0.01 eV. Here k is in the reciprocal axes of the conventional cell."]}, "run_times": {"relaxation_and_ground_state": ["The learned potential PET-MAD, first guess at the structure, which DFT may not use (74 atoms): 81 s on 4 vCPUs (AMD EPYC).", "r²SCAN+rVV10 single point, 2 runs (74 atoms, 18 k-points, spin-polarised): 27 to 38 s each on 16 vCPUs (Intel Xeon).", "r²SCAN+rVV10 relaxation, 4 runs (74 atoms): from 21 s (18 k-points, 2 steps) to 2.1 min (18 k-points, 14 steps) on 16 vCPUs (Intel Xeon), summing to 5.2 min.", "r²SCAN+rVV10 single point with band energies, 2 runs (74 atoms, 18 k-points): 17 s (bands at 31 k-points) and 49 s (bands at 70 k-points) on 16 vCPUs (Intel Xeon).", "Together these used 2.1 vCPU-hours."]}}